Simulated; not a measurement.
{"formula": "Na5LiCl6", "space_group": "C2/m", "property": "relaxed structure and formation energy", "method": {"name": "r²SCAN", "program": "dft", "known_error": "On oxides and halides in our tests, it missed measured formation enthalpies by 0.07 eV per atom and volumes by 1% on average. Its competing phases and elements may have used any of our builds. Put on one zero, their energies agreed within 0.13 meV per atom in nine of ten, but about one magnetic run in fifty ended in another state."}, "notes": ["A learned potential took the relaxation's first steps, and DFT finished it. No distortion of lower symmetry was looked for, except any that an order of spins or orbitals brings, so the crystal may be unstable against one.", "The hull is built from a list of measured and predicted phases of these elements, in the same method. Most of those were relaxed by a learned potential and then loosely by DFT, which in a few left the potential's cell as it was.", "A label such as Na1 counts that element's sites, in the structure's order.", "The formation energy is relative to bcc Na, bcc Li and Cl₂ molecules.", "Our list of phases has no other structure of this formula, so none was compared.", "The gap of a halide in r²SCAN is typically 25 to 35% too narrow, by our tests."], "structure": {"cell": {"a": 6.779, "b": 11.748, "c": 6.774, "beta": 109.46}, "sites": [["Na", "2a", 0, 0, 0], ["Na", "4g", 0, 0.3323, 0], ["Na", "4h", 0, 0.1665, 0.5], ["Li", "2d", 0, 0.5, 0.5], ["Cl", "4i", 0.2597, 0, 0.7406], ["Cl", "8j", 0.2429, 0.3386, 0.7446]], "relaxed_in": "r²SCAN", "before_relaxation": {"source": "a calculated one from the Alexandria database", "space_group": "C2/m", "cell": {"a": 6.865, "b": 11.909, "c": 6.859, "beta": 109.45}, "sites": [["Na", "2a", 0, 0, 0], ["Na", "4g", 0, 0.3324, 0], ["Na", "4h", 0, 0.1665, 0.5], ["Li", "2d", 0, 0.5, 0.5], ["Cl", "4i", 0.2612, 0, 0.7392], ["Cl", "8j", 0.2425, 0.3392, 0.7442]]}}, "values": {"formation_energy_eV_per_atom": -2.083, "energy_above_hull_meV_per_atom": 10, "cohesive_energy_eV_per_atom": 3.31, "band_gap_eV": 6.09, "gap_is_direct": true, "least_direct_gap_eV": 6.09, "density_g_per_cm3": 2.18, "volume_Å3_per_atom": 21.19, "magnetic_order": "none", "dimensions_of_bonding": 3, "is_polar": false, "nearest_neighbours_Å": {"Li–Cl": 2.66, "Na–Cl": 2.76}, "neighbours": {"Na1": "6 Cl (4 at 2.76 and 2 at 2.87 Å) [NaCl₆ octahedron, angles 87 to 93°]", "Na2": "6 Cl (2 at 2.76, 2 at 2.78 and 2 at 2.84 Å) [NaCl₆ octahedron]", "Na3": "6 Cl (2 at 2.77 and 4 at 2.78 Å) [NaCl₆ octahedron]", "Li": "6 Cl (2 at 2.66 and 4 at 2.69 Å) [LiCl₆ octahedron]", "Cl1": "1 Li at 2.66 Å and 5 Na (2 at 2.77, 2 at 2.78 and 1 at 2.87 Å)", "Cl2": "1 Li at 2.69 Å and 5 Na (2 at 2.76, 2 at 2.78 and 1 at 2.84 Å)"}, "shortest_distances_of_other_pairs_Å": {"Na–Na": 3.9, "Na–Li": 3.91}, "lowest_mixture_of_other_formulas": [{"formula": "NaCl", "space_group": "Fm-3m", "share_of_atoms": 0.833, "formation_energy_eV_per_atom": -2.098, "structure_is_from": "the Materials Project"}, {"formula": "LiCl", "space_group": "Fm-3m", "share_of_atoms": 0.167, "formation_energy_eV_per_atom": -2.071, "structure_is_from": "the Materials Project"}], "energy_above_that_mixture_meV_per_atom": 10}, "notes_on_the_results": {"notes": ["Through their 6 Cl, Na1 and Na2 each share edges with 10 Na and 2 Li, and corners with 4 Na (Na–Cl–Na 176 to 177°) and 2 Li. Through its 6 Cl, Na3 shares edges with 9 Na and 3 Li, and corners with 6 Na (Na–Cl–Na 176 to 177°). Through its 6 Cl, Li shares edges with 12 Na, and corners with 6 Na.", "The relaxed crystal is itself among the listed phases, one from Alexandria.", "No moments survive from a start with parallel spins.", "The band gap is direct, at Γ."]}, "run_times": {"relaxation_and_ground_state": ["The learned potential PET-MAD, first guess at the structure, which DFT may not use (12 atoms): 18 s on 4 vCPUs (AMD EPYC).", "r²SCAN single point, 2 runs (12 atoms): 11 s (180 k-points) and 16 s (36 k-points, spin-polarised) on 4 vCPUs.", "r²SCAN relaxation (12 atoms, 36 k-points, 4 steps): 17 s on 4 vCPUs (Intel Xeon).", "r²SCAN single point with band energies (12 atoms, 36 k-points, bands at 68 k-points): 7 s on 16 vCPUs (Intel Xeon).", "r²SCAN single point with band energies (12 atoms, 36 k-points, bands at 5 k-points): 8 s on 4 vCPUs (Intel Xeon).", "Together these used 6.5 vCPU-minutes."]}}